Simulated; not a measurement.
{"step": "Si(CH3)(OC(CF3)(CHC(CF3)(O)))* → hfac* + SiCH3*", "abbreviations": {"hfac": "hexafluoroacetylacetonate, C5HO2F6"}, "face": "Ir(111)", "about": "Part of a network of reactions for the thermal atomic layer deposition of Ir on itself. The slab was cut from the crystal at rev-vdW-DF2's lattice (a = 3.859 Å), and is 11.1 Å thick, with its lowest 67% of atoms held. In rev-vdW-DF2's tests of this slab with Cl, CO and an adatom, a finer k-mesh than the energies' moved an energy of adsorption by up to 0.02 eV (1.0%), a wider cell (where the site was the same) by 0.05 eV (2.3%), and more held layers by 0.06 eV (2.9%), where the percentages are of those energies' mean size.", "method": "Plane-wave PAW DFT in our DFT code. rev-vdW-DF2 made the structures and vibrations, from starts that learned potentials proposed, and r²SCAN+rVV10, optB88-vdW and RPBE are single points on those structures. optB88-vdW is close kin to rev-vdW-DF2, so their agreement shows little, and RPBE has no dispersion, so it binds large fragments too weakly. A star marks what is adsorbed. Each fragment is alone in its cell on a clean face, where a film that grows is crowded and rough. Energies are electronic, with no zero-point energy unless they say so. The slab is Ir150, with its lowest 100 atoms held, in a cell of 1.61 nm² by 30 Å, with a dipole correction. Its k-mesh is 2×2 shifted for structures and 3×3 shifted for energies, which are extrapolated from a Gaussian smearing of 0.2 eV. Each energy had a search for lower electronic states. rev-vdW-DF2's also tested for a magnet, and the other methods have spin only where it found one. Wavenumbers are with the slab held still, so by the reduced mass the stretch of a bond to one of its atoms is too low, by up to about half where that atom is much the lighter. Reactants and products are each at their lowest found, and apart, from runs that aren't among those timed here. Atoms count as bonded within 1.22 times the sum of their covalent radii plus 0.1 Å, and hollows of different stacking aren't told apart.", "search": "The learned potential PET-MAD began 18 scans and 40 guesses with the bonds half made, and refined the lowest, which it also tried at 24 other places. Another learned potential climbed from 32 copies of the lowest tops. DFT tried 3 of the lowest paths, and a lower one may exist. Moves between sites and conformers are taken to be faster than the step. One calculator jumped between all these structures, which is the likely cause of any warning on its trajectory's energy.", "known_errors": ["Against 15 barriers of small molecules on Ru, Rh, Ir and NiAl, derived from measurements (three are those of functionals that match molecular beams, one of them RPBE), the mean absolute error was 0.41 eV (46% of the mean size) in rev-vdW-DF2, 0.50 (55%) in r²SCAN+rVV10, 0.35 (39%) in optB88-vdW and 0.16 (18%) in RPBE. On average rev-vdW-DF2 put the 7 from the gas 0.56 eV (77%) too low, the 5 splittings on the surface 0.29 eV (31%) too low and the 3 recombinations 0.28 eV (22%) too high. In rev-vdW-DF2, 29 differences between them of over 0.2 eV (0.87 on average) were 58% off, and 86% had the right sign. So rev-vdW-DF2 missed our pass mark (0.2 eV and 25%, with differences under 50% off and 85% right in sign). RPBE met it. Trends between faces are barely tested. No measured case had a halogen, a precursor or a large ligand, or was on Mo or a silicide.", "A random 162 steps were searched again on PET-MAD alone, about three times as hard and from another seed. In rev-vdW-DF2 its top was over 0.1 eV lower (about 14% of a typical barrier) in 24, and that much higher in 11. Only 10 of the lower ones were converged saddles that lead to the products, and those were at most 0.5 eV lower.", "As a test of the program alone, VASP made r²SCAN+rVV10 single points on the same structures for 1099 steps of smaller fragments without spin. Its barriers differed from our DFT code's by a mean 0.004 eV (0.6% of their mean size), and by at most 0.03."], "outcome": "The top is a saddle that was converged on DFT's forces, with a negative curvature along its mode. DFT relaxations from its two sides gave the structures before and after it. Those could stop at 0.05 eV/Å, so either may be a shelf and no true minimum.", "top_above_the_reactants_eV": {"rev-vdW-DF2": 0.59, "r²SCAN+rVV10": 0.68, "optB88-vdW": 0.6, "RPBE": 0.3, "range": "0.38 eV, 70% of their mean size (0.09 eV without RPBE)"}, "reaction_energy_eV": {"rev-vdW-DF2": 0.31, "r²SCAN+rVV10": 0.23, "optB88-vdW": 0.38, "RPBE": 0.09, "range": "0.29 eV, 115% of their mean size (0.15 eV without RPBE)", "signs": "agree"}, "rates": {"about": "By transition-state theory, at kT/h over the highest in free energy of the top and the two sides, with no tunnelling, diffusion or count of equivalent paths. Where two fragments meet, a constant is per site, and is to be multiplied by both coverages. The adsorbate's atoms vibrate harmonically on a rigid slab, with imaginary modes and those under 50 cm⁻¹ raised to that, which understates the entropy of what is loosely bound.", "°C": [200, 300, 400], "forward": {"rev-vdW-DF2_zero_point_change_to_the_top_eV": 0.0, "rev-vdW-DF2_prefactor_over_the_top_at_300_°C_per_s": "2.8e+13", "log10_rate_constant_per_s": {"rev-vdW-DF2": [7.1, 8.2, 9.0], "r²SCAN+rVV10": [6.1, 7.4, 8.4], "optB88-vdW": [7.0, 8.1, 9.0], "RPBE": [10.2, 10.8, 11.2], "range": [4.1, 3.4, 2.8], "range_without_RPBE": [1.0, 0.8, 0.6]}}, "backward": {"rev-vdW-DF2_zero_point_change_to_the_top_eV": 0.0, "rev-vdW-DF2_prefactor_over_the_top_at_300_°C_per_s": "5.7e+12", "log10_rate_constant_per_s": {"rev-vdW-DF2": [9.7, 10.3, 10.6], "r²SCAN+rVV10": [7.9, 8.8, 9.4], "optB88-vdW": [10.4, 10.8, 11.1], "RPBE": [10.5, 10.9, 11.2], "range": [2.6, 2.1, 1.8], "range_without_RPBE": [2.5, 2.0, 1.7]}}}, "in_rev-vdW-DF2": {"apart": {"Si(CH3)(OC(CF3)(CHC(CF3)(O)))*": "Si to 3 Ir; C to 1 Ir (×3); O to 1 Ir", "SiCH3*": "Si to 3 Ir", "hfac*": "O to 1 Ir; C to 1 Ir (×3); O to 2 Ir"}, "along_the_path": {"before": {"eV_against_the_top_on_the_structures_mesh": -0.45, "parting_Si5–O6_Å": 1.78, "bonded": "Si to 3 Ir; O to 1 Ir (×2); C to 1 Ir (×2)"}, "top": {"eV_against_the_top_on_the_structures_mesh": 0.0, "parting_Si5–O6_Å": 2.4, "bonded": "Si to 3 Ir; O to 1 Ir (×2); C to 1 Ir (×2)"}, "after": {"eV_against_the_top_on_the_structures_mesh": -0.22, "parting_Si5–O6_Å": 3.11, "bonded": "Si to 3 Ir; O to 1 Ir (×2); C to 1 Ir (×2)"}}, "at_the_top": {"bonds_to_the_slab_Å": {"Si5–Ir(s)": [2.3, 2.31, 2.74], "O6–Ir(s)": [2.1], "C7–Ir(s)": [2.14], "C8–Ir(s)": [2.18], "O11–Ir(s)": [2.11]}, "own_bonds_Å": {"C1–Si5": 1.86, "O6–C7": 1.42, "C7–C8": 1.54, "C8–C10": 1.44, "C10–O11": 1.26, "C10–C12": 1.55, "C12–F13": 1.35, "C12–F14": 1.34, "C12–F15": 1.35, "C7–C16": 1.54, "C16–F17": 1.36, "C16–F18": 1.35, "C16–F19": 1.36}, "bader_charge_e": 0.33, "bader_charges_e": {"C1": -0.74, "Si5": 1.91, "O6": -0.97, "C7": 0.42, "C8": -0.09, "C10": 0.82, "O11": -1.04, "C12": 1.78, "F13": -0.63, "F14": -0.63, "F15": -0.61, "C16": 1.73, "F17": -0.64, "F18": -0.64, "F19": -0.62}, "work_function_eV": {"clean": 5.75, "with_it": 5.5}, "d_band_centre_of_the_bonded_atoms_when_clean_eV": -2.13, "largest_move_of_a_slab_atom_Å": 0.11, "wavenumbers_cm-1": "179i 22 30 57 62 73 79 89 110 132 155 160 184 191 238 245 274 275 310 330 361 415 450 460 474 496 500 539 558 599 675 697 701 731 734 756 805 824 942 951 977 1050 1079 1082 1109 1136 1179 1199 1213 1340 1384 1388 1458 2951 3022 3040 3047", "structure_Å": "C1 0.00 0.00 3.63; H2 1.04 0.33 3.78; H3 -0.12 -1.02 4.01; H4 -0.69 0.67 4.15; Si5 -0.36 0.05 1.80; O6 -2.63 0.80 2.04; C7 -3.76 -0.06 2.04; C8 -4.97 0.88 2.18; H9 -4.69 1.78 2.74; C10 -6.26 0.37 2.57; O11 -6.85 -0.66 2.14; C12 -7.02 1.10 3.71; F13 -6.76 2.43 3.71; F14 -8.35 0.93 3.61; F15 -6.61 0.60 4.90; C16 -3.62 -1.04 3.23; F17 -2.50 -1.80 3.15; F18 -4.67 -1.88 3.33; F19 -3.54 -0.34 4.40; Ir(s) -1.26 -1.05 -0.01; Ir(s) 1.50 -0.97 0.07; Ir(s) 0.14 1.48 0.06; Ir(s) -2.59 1.41 0.04; Ir(s) -3.96 -0.96 0.11; Ir(s) -5.36 1.41 0.10; Ir(s) -6.72 -0.99 0.06"}}, "notes": ["Whatever has over nine atoms other than H is in a wider cell than the rest. Each energy is taken against its own cell's clean slab."], "run_times": ["a search for a fragment's poses with the learned potential PET-MAD (169 atoms): 2,000 s on 16 vCPUs (AMD EPYC).", "a search for a step's saddles with the learned potential PET-MAD (169 atoms): 1,400 s on 16 vCPUs (Intel Xeon).", "rev-vdW-DF2 search for a saddle and its ends in our DFT code, with the learned potential PET-MAD choosing the steps, 2 runs (169 atoms): 2,054 to 5,984 s each on 16 vCPUs (AMD EPYC, Intel Xeon).", "rev-vdW-DF2 relaxation of a slab in our DFT code (150 atoms): 177 s on 16 vCPUs (AMD EPYC).", "a run of our DFT code that needed more memory, 2 runs (150 to 169 atoms): 260 to 853 s each on 16 vCPUs (AMD EPYC, Intel Xeon).", "rev-vdW-DF2 single point on a slab in our DFT code, with a search for lower electronic states, 2 runs (150 to 169 atoms): 827 to 962 s each on 32 vCPUs (AMD EPYC).", "r²SCAN+rVV10 single point on a slab in our DFT code, with a search for lower electronic states, 2 runs (150 to 169 atoms): 475 to 939 s each on 16 vCPUs (AMD EPYC).", "optB88-vdW single point on a slab in our DFT code, with a search for lower electronic states, 2 runs (150 to 169 atoms): 189 to 411 s each on 16 vCPUs (AMD EPYC, Intel Xeon).", "RPBE single point on a slab in our DFT code, with a search for lower electronic states, 2 runs (150 to 169 atoms): 123 to 337 s each on 16 vCPUs (AMD EPYC).", "rev-vdW-DF2 single point on a slab in our DFT code, with a search for lower electronic states (150 atoms): 111 s on 16 vCPUs (AMD EPYC).", "searches for saddles and their ends with a learned potential, and not DFT (169 atoms): 34 s on one shared H100.", "rev-vdW-DF2 force constants of an adsorbate by finite differences in our DFT code, 4 runs (169 atoms): 1,805 to 2,286 s each on 16 vCPUs (AMD EPYC, Intel Xeon)."]}